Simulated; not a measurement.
{"formula": "Am2Zr2O7", "space_group": "Fd-3m", "property": "relaxed structure and formation energy", "method": {"name": "r²SCAN", "program": "dft", "known_error": "On compounds of Pa to Cm in our tests, with or without rVV10, it missed over 50 measured formation enthalpies by 0.07 to 0.08 eV per atom and 147 volumes by 2.2% on average."}, "notes": ["DFT took every step of the relaxation. No distortion of lower symmetry was looked for, except any that an order of spins or orbitals brings, so the crystal may be unstable against one.", "The values with spin–orbit coupling rest on a further run, with no atom moved and the spins started along c. All the others leave it out. With Pa to Cm we haven't tested the coupling's effect on the formation energy against measurement, and it can differ much between functionals and between programs.", "The hull is built from a list of measured and predicted phases of these elements, in the same method. Most of those were relaxed by a learned potential and then loosely by DFT, which in a few left the potential's cell as it was.", "In our tests the cohesive energies of 22 transition metals missed by 0.4 eV per atom on average, and a compound carries its elements' errors in proportion.", "In our tests the cohesive energies of Th to Cm missed by up to 1 eV per atom.", "The density takes Am's mass number as 243.", "A label such as O1 counts that element's sites, in the structure's order.", "Our list of phases has no other structure of this formula, so none was compared.", "Nearly all the compounds of Am from which the hull is built are copies of like elements' compounds, so a missing competing phase is likelier than usual.", "A partly filled 5f shell has several states in r²SCAN, and a calculation can end in one that is up to 0.1 eV per atom above the lowest, with another gap and another ranking of the magnetic orders. In our tests against measurement, r²SCAN bound trivalent americium too weakly, by about 0.8 eV for each Am atom, and tetravalent by 0.4. So it can make americium divalent where it really isn't.", "The moments on americium are the spins alone, without the orbital moment. In trivalent americium, the usual kind, the orbital moment cancels the spin, so americium may really have no moment.", "Americium has no stable isotope, so this crystal is radioactive.", "Its two gaps alone don't show whether spin–orbit coupling has inverted the bands.", "With spin–orbit coupling a gap in r²SCAN is usually too narrow, unless the bands are inverted, so it needn't be nearer the real one than the gap without.", "r²SCAN can choose the wrong magnetic order, or give one to a crystal that really has none."], "structure": {"origin_choice": 2, "cell": {"a": 10.66}, "sites": [["Am", "16c", 0, 0, 0], ["Zr", "16d", 0.5, 0.5, 0.5], ["O", "8a", 0.125, 0.125, 0.125], ["O", "48f", 0.4145, 0.125, 0.125]], "relaxed_in": "r²SCAN", "before_relaxation": {"source": "a guess, made by putting other elements into another crystal's structure, with its cell estimated from like compounds, by learned potentials and a fit to DFT's volumes", "space_group": "Fd-3m", "origin_choice": 2, "cell": {"a": 10.668}, "sites": [["Am", "16c", 0, 0, 0], ["Zr", "16d", 0.5, 0.5, 0.5], ["O", "8a", 0.125, 0.125, 0.125], ["O", "48f", 0.4146, 0.125, 0.125]]}}, "values": {"formation_energy_eV_per_atom": -3.545, "energy_above_hull_meV_per_atom": 0, "cohesive_energy_eV_per_atom": 6.8, "band_gap_eV": 0.52, "gap_is_direct": true, "least_direct_gap_eV": 0.52, "density_g_per_cm3": 8.56, "volume_Å3_per_atom": 13.77, "magnetic_order": "ferromagnetic", "kind_of_order_is_decided_in_this_method": true, "net_moment_μB_per_formula_unit": 12.0, "formation_energy_with_spin_orbit_eV_per_atom": -3.563, "band_gap_with_spin_orbit_eV": 0.36, "dimensions_of_bonding": 3, "is_polar": false, "nearest_neighbours_Å": {"Zr–O": 2.09, "Am–O": 2.31}, "neighbours": {"Am": "8 O (2 at 2.31 and 6 at 2.57 Å)", "Zr": "6 O at 2.09 Å [ZrO₆ octahedron, angles 81 to 99°]", "O1": "4 Am at 2.31 Å", "O2": "2 Zr at 2.09 Å (128° apart) and 2 Am at 2.57 Å"}, "shortest_distances_of_other_pairs_Å": {"Am–Am": 3.77, "Am–Zr": 3.77, "Zr–Zr": 3.77}, "lowest_mixture_of_other_formulas": [{"formula": "Am4Zr3O12", "space_group": "P-1", "share_of_atoms": 0.864, "formation_energy_eV_per_atom": -3.487, "structure_is_by_analogy": true}, {"formula": "ZrO2", "space_group": "P2_1/c", "share_of_atoms": 0.136, "formation_energy_eV_per_atom": -3.742, "structure_is_from": "the Materials Project"}], "energy_above_that_mixture_meV_per_atom": -24}, "notes_on_the_results": {"notes": ["Through its 8 O, Am shares edges with 6 Am and 6 Zr. Through its 6 O, Zr shares edges with 6 Am, and corners with 6 Zr (Zr–O–Zr 128°).", "The formation energy is relative to distorted double hcp Am (antiferromagnetic in r²SCAN, unlike the real metal), ω-Zr (lower in r²SCAN than its usual form) and O₂ molecules.", "The relaxed crystal is itself among the listed phases, one built by analogy with a form of Ce₂Zr₂O₇.", "The band gap is direct, at Γ. Both edges of the gap belong to the majority spin. r²SCAN puts the filled 5f levels of americium too high and the empty ones too low, so the real gap may be much wider than r²SCAN's, as it was by 1.5 to 2 eV in our tests of three dioxides."]}, "run_times": {"relaxation_and_ground_state": ["r²SCAN single point, 5 runs (22 atoms, spin-polarised): from 40 s (3×3×3 k-mesh) to 95 s (5×5×5 k-mesh) on 4 vCPUs (Intel Xeon), summing to 5.3 min.", "r²SCAN single point, 5 runs (44 atoms, spin-polarised): from 23 s (32 k-points, light settings) to 60 s (64 k-points) on 16 vCPUs, summing to 3.4 min.", "r²SCAN relaxation (22 atoms, 4×4×4 k-mesh, spin-polarised, 4 steps): 63 s on 16 vCPUs (Intel Xeon).", "r²SCAN single point with band energies (22 atoms, 128 k-points, bands at 32 k-points, spin-polarised): 37 s on 16 vCPUs (Intel Xeon).", "r²SCAN single point with band energies, 2 runs (22 atoms, spin-polarised): 87 s (4×4×4 k-mesh, bands at 8 k-points) and 97 s (128 k-points, bands at 2 k-points) on 4 vCPUs (Intel Xeon).", "r²SCAN+SOC single point with band energies, 2 runs (22 atoms, 4×4×4 k-mesh): 4.0 min (bands at 8 k-points) and 11 min (with a search for the band edges over many further k-points) on 16 vCPUs (Intel Xeon).", "Together these used 5.9 vCPU-hours."]}}